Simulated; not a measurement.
{"formula": "Ti3Pd4As4", "space_group": "I-42m", "property": "electric field gradients and quadrupole couplings", "method": {"name": "r²SCAN", "program": "dft", "known_error": "In our tests on 74 crystals, 83 quadrupole couplings of various elements lay typically 10% from the measured ones, and within 25% four times in five, though small ones can be far off."}, "notes": ["The gradients are for atoms at rest. Vzz is the tensor's principal value of largest size. A coupling is the size of eQVzz/h, for the isotope's tabulated quadrupole moment Q (Stone, IAEA, INDC(NDS)-0833, 2021). A site's number counts its element's sites in the structure's order."], "caution": "Some of these results are doubtful; see the notes after them.", "values": {"sites": {"Ti1": {"Vzz_1e21_V_per_m2": -1.4, "asymmetry": 0.0, "isotope": "49Ti", "quadrupole_coupling_size_MHz": 8.37, "highest_NQR_line_MHz": 1.79}, "Ti2": {"Vzz_1e21_V_per_m2": -0.48, "asymmetry": 0.0, "isotope": "49Ti", "quadrupole_coupling_size_MHz": 2.88, "highest_NQR_line_MHz": 0.616}, "Pd": {"Vzz_1e21_V_per_m2": null}, "As1": {"Vzz_1e21_V_per_m2": 1.31, "asymmetry": 0.67, "Vzz_axis": "at right angles to c", "isotope": "75As", "quadrupole_coupling_size_MHz": 9.83, "highest_NQR_line_MHz": 5.27}, "As2": {"Vzz_1e21_V_per_m2": 4.93, "asymmetry": 0.88, "Vzz_axis": "at right angles to c", "isotope": "75As", "quadrupole_coupling_size_MHz": 37.1, "highest_NQR_line_MHz": 20.8}}}, "structure": {"cell": {"a": 5.939, "c": 11.548}, "sites": [["Ti", "2a", 0, 0, 0], ["Ti", "4d", 0, 0.5, 0.25], ["Pd", "8i", 0.2437, 0.2437, 0.1282], ["As", "4c", 0, 0.5, 0], ["As", "4e", 0, 0, 0.256]], "relaxed_in": "r²SCAN", "starting_structure": "a calculated one from the Open Quantum Materials Database"}, "ground_state": {"method": "r²SCAN", "program": "dft", "energy_above_hull_meV_per_atom": 80, "magnetic_order": "none"}, "notes_on_the_results": {"notes": ["In 10²¹ V/m², Vzz comes out as −3.39 (asymmetry 0.26) at Pd. That isn't given as a value, since it's what is left of large parts that cancel, on which our codes have disagreed.", "By Löwdin's projections, As1's p orbital along the axis of Vzz holds 1.32 electrons, and the two across it 1.32 each on average; As2's p orbital along the axis of Vzz holds 1.26 electrons, and the two across it 1.32 each on average. These counts move charge from anions to cations, so they compare only between sites with like neighbours, and to about 0.03 electron. In our tests an imbalance of under 0.2 electron followed the gradient poorly.", "Where the asymmetry is near 1, Vzz's sign and axis say little.", "The remaining notes are on the crystal's structure and ground state.", "Another structure of this formula, one from OQMD in space group Pm, lies 78 meV per atom below the crystal.", "At its size, the gap in r²SCAN is typically 20 to 40% too narrow, by our tests, and can be under half the real one."]}, "run_times": {"this_property": ["r²SCAN single point with electric field gradients (11 atoms, 200 k-points): 38 s on 4 vCPUs (Intel Xeon).", "r²SCAN single point (11 atoms, 200 k-points): 51 s on 4 vCPUs (Intel Xeon).", "Together these used 5.9 vCPU-minutes."]}}